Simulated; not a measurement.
{"formula": "NiRuSb6", "space_group": "C2/m", "property": "relaxed structure and formation energy", "method": {"name": "r²SCAN", "program": "dft", "known_error": "On compounds other than oxides and halides in our tests, it missed measured formation enthalpies by 0.06 eV per atom and volumes by 1.6% on average. Its competing phases and elements may have used any of our builds. Put on one zero, their energies agreed within 0.13 meV per atom in nine of ten, but about one magnetic run in fifty ended in another state."}, "notes": ["A learned potential took the relaxation's first steps, and DFT finished it. No distortion of lower symmetry was looked for, except any that an order of spins or orbitals brings, so the crystal may be unstable against one.", "The values with spin–orbit coupling rest on a further run, with no atom moved. All the others leave it out.", "The hull is built from a list of measured and predicted phases of these elements, in the same method. Most of those were relaxed by a learned potential and then loosely by DFT, which in a few left the potential's cell as it was.", "In our tests the cohesive energies of 22 transition metals missed by 0.4 eV per atom on average, and a compound carries its elements' errors in proportion.", "A label such as Sb1 counts that element's sites, in the structure's order.", "The formation energy is relative to ferromagnetic fcc Ni, hcp Ru and rhombohedral Sb.", "Our list of phases has no other structure of this formula, so none was compared.", "The relaxed crystal is itself among the listed phases, one from the Materials Project."], "caution": "Some of these results are doubtful; see the notes after them.", "values": {"formation_energy_eV_per_atom": -0.212, "energy_above_hull_meV_per_atom": 0, "cohesive_energy_eV_per_atom": 3.49, "band_gap_eV": 0.0, "states_at_fermi_level_per_eV_per_atom": 0.014, "unenhanced_sommerfeld_coefficient_mJ_per_K2_per_mol_of_atoms": 0.03, "density_g_per_cm3": 7.52, "volume_Å3_per_atom": 24.57, "magnetic_order": "none", "formation_energy_with_spin_orbit_eV_per_atom": -0.208, "band_gap_with_spin_orbit_eV": 0.0, "states_at_fermi_level_with_spin_orbit_per_eV_per_atom": 0.014, "dimensions_of_bonding": 3, "is_polar": false, "nearest_neighbours_Å": {"Ni–Sb": 2.57, "Ru–Sb": 2.59}, "neighbours": {"Ni": "6 Sb (2 at 2.57, 2 at 2.58 and 2 at 2.60 Å) [octahedron, angles 84 to 96°]", "Ru": "6 Sb (2 at 2.59 and 4 at 2.61 Å) [octahedron, angles 85 to 95°]", "Sb1": "2 Ru at 2.59 Å (126° apart) and 2 Sb at 2.88 and 3.00 Å", "Sb2": "2 Ni at 2.60 Å (126° apart) and 2 Sb at 2.88 and 3.00 Å", "Sb3": "1 Ni at 2.58 Å, 1 Ru at 2.61 Å and 2 Sb at 2.88 and 3.00 Å", "Sb4": "1 Ni at 2.57 Å, 1 Ru at 2.61 Å and 2 Sb at 2.89 and 3.00 Å"}, "lowest_mixture_of_other_formulas": [{"formula": "NiSb2", "space_group": "Pnnm", "share_of_atoms": 0.375, "formation_energy_eV_per_atom": -0.193, "structure_is_from": "the Materials Project"}, {"formula": "RuSb2", "space_group": "Pnnm", "share_of_atoms": 0.375, "formation_energy_eV_per_atom": -0.286, "structure_is_from": "the Materials Project"}, {"formula": "Sb", "share_of_atoms": 0.25}], "energy_above_that_mixture_meV_per_atom": -32}, "structure": {"cell": {"a": 12.962, "b": 9.25, "c": 9.218, "beta": 134.66}, "sites": [["Ni", "4e", 0.25, 0.25, 0], ["Ru", "4f", 0.25, 0.25, 0.5], ["Sb", "4i", 0.1551, 0, 0.3208], ["Sb", "4i", 0.1571, 0, 0.9971], ["Sb", "8j", 0.0026, 0.338, 0.6589], ["Sb", "8j", 0.1626, 0.3439, 0.1612]], "relaxed_in": "r²SCAN", "before_relaxation": {"source": "a calculated one from the Materials Project", "space_group": "C2/m", "cell": {"a": 12.958, "b": 9.248, "c": 9.214, "beta": 134.64}, "sites": [["Ni", "4e", 0.25, 0.25, 0], ["Ru", "4f", 0.25, 0.25, 0.5], ["Sb", "4i", 0.1557, 0, 0.3215], ["Sb", "4i", 0.157, 0, 0.9966], ["Sb", "8j", 0.0026, 0.3379, 0.6593], ["Sb", "8j", 0.1627, 0.3436, 0.1615]]}}, "notes_on_the_results": {"notes": ["The states at the Fermi level are averaged over about 0.1 eV. The mesh of k-points doesn't resolve so few, so they and the Sommerfeld coefficient are only rough.", "No moments survive from a start with parallel spins.", "It has no gap, as the valence and conduction bands overlap, by at least 0.04 eV.", "With spin–orbit coupling it has no gap, as the valence and conduction bands overlap by at least 0.04 eV. Without it there is none, as they overlap by at least 0.04 eV. The two overlaps come from different k-points, so a change in them needn't all be the coupling's.", "Its bands, in r²SCAN, touch or overlap only slightly, and that functional can close a real gap."]}, "run_times": {"relaxation_and_ground_state": ["r²SCAN single point (16 atoms, 3×3×3 k-mesh, spin-polarised): 27 s on 4 vCPUs (Intel Xeon).", "r²SCAN single point, 3 runs (16 atoms): from 10 s (105 k-points, light settings) to 24 s (252 k-points) on 16 vCPUs, summing to 48 s.", "r²SCAN relaxation (16 atoms, 105 k-points, 5 steps): 18 s on 16 vCPUs (AMD EPYC).", "r²SCAN single point with band energies, 3 runs (16 atoms, 108 k-points): from 18 s (bands at 45 k-points) to 37 s (bands at 50 k-points) on 16 vCPUs, summing to 83 s.", "r²SCAN single point with density of states (16 atoms, 60 k-points, 480-point k-mesh for the density of states): 35 s on 16 vCPUs (AMD EPYC).", "r²SCAN+SOC single point with density of states (16 atoms, 60 k-points, 480-point k-mesh for the density of states): 13 min on 16 vCPUs (AMD EPYC).", "r²SCAN+SOC single point with band energies (16 atoms, 60 k-points, bands at 13 k-points): 32 s on 16 vCPUs (AMD EPYC).", "Together these used 4.3 vCPU-hours."]}}